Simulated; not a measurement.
{"property": "core-level binding energies and their shifts (XPS)", "surface": "α-cristobalite SiO₂(101) with 2.4 OSiMe₃ and 2.4 OH per nm²", "species": "AcOH (acetic acid), adsorbed whole. No atom of it is within bonding distance of the surface. It donates 1 hydrogen bond and accepts 1 hydrogen bond.", "structure_from": "r²SCAN+rVV10 in our DFT code relaxed it, after a search with a learned potential. It's the lowest structure found in which the adsorbate stays whole, but the search also met a lower product of a reaction. In that functional it lies at -0.83 eV from the clean slab and the free adsorbate.", "series": ["Core levels after adsorption of the carboxylic acids, RCOOH, on α-cristobalite SiO₂(101) with 2.4 OSiMe₃ and 2.4 OH per nm², changing the group R", "Core levels after adsorption of AcOH on the metals, nitrides and oxides that meet in selective deposition, changing the surface", "Core levels after adsorption of AcOH on α-cristobalite SiO₂(101), changing how the surface is ended"], "slab": "The slab was cut from the bulk crystal, with two sheets of tetrahedra. Its lowest layers are held at the bulk's places, and their cut bonds are capped with H. Its top was annealed with the learned potential PET-MAD-S 1.6, and r²SCAN+rVV10 then chose among several forms. SiMe₃ took the place of H in half of the silanols. Here its cell has 66 O, 36 Si, 52 H and 14 C in all, on 1.63 nm², which makes 0.61 of the added species per nm². The groups are crowded, and this is one of several ways to place them.", "definition": "A binding energy is the energy that takes one electron out of that atom's core shell, with the other electrons relaxed and the nuclei held, as in the main line of an X-ray photoelectron spectrum (XPS). It counts from the clean face's vacuum level, with the substrate's own lines held where they are on the clean face, as spectra are aligned in practice. A measured spectrum counts from the sample's Fermi level, and so lies several eV lower, so it's the distances between the lines here, the substrate's included, that compare with one. A shift is this line less the other, so that a positive one is a higher binding energy. Its initial-state part is the change in the depth of the shell's Kohn–Sham level without a hole, and its final-state part is the rest, which is negative where the hole is better screened. Satellites, multiplets and vibrations are left out.", "method": "Plane-wave PAW DFT in VASP 6.6.1, in r²SCAN, HSE06 and PBEsol, all on that one structure, with a cutoff of 450 eV, real-space projectors, Gaussian smearing of 0.05 eV, the Γ point, and the Coulomb kernel cut off across the vacuum. The PAW files are O, Si_GW, H and C. Each energy is the difference of two self-consistent total energies, with and without the hole (ΔSCF). The hole is spherical and has no spin, and the rest of the core is frozen. The runs have no spin. The electron leaves the slab. Our own classical correction turns the thin slab, with a hole in every cell, into a thick solid with one hole. It treats the hole as a charge in a layered dielectric (after Komsa and Pasquarello, Phys. Rev. Lett. 110, 095505, 2013), whose permittivity is the slab's own answer to a field in r²SCAN. With a hole the bands' fillings are held, with few or no empty bands, so VASP's warnings of too few bands and of their order are expected. The energy is minimised until a step gains under 3 meV, or for at most 16 steps (twice, if those still gain over 30), in PBEsol from the ground state's orbitals, and then in each other functional from the last one's. That aims at the state which grows out of the ground state, though where the hole pulls an empty level down, electrons can drift into it. Charges are Bader's, from critic2, and count the hole's own. They're only a rough guide to a shift, since a hole makes its atom's basin swell, and the border between two atoms of one element moves easily. So a species' gain of Bader electrons overstates what the hole draws from the slab, most of all where its atom is bonded to the surface. A bond here is a distance within about 0.4 Å of the sum of two covalent radii.", "scale": "The calculation gives only differences, so each functional is made to match one measured line of each element, which no shift depends on: O 1s at 539.9 eV in H2O gas (as given by Ozaki et al., 2016); C 1s at 290.84 eV in CH4 gas (as given by Wang and Chong, 2025); Si 2p3/2 at 107.1 eV in SiH4 gas (our estimate from the 107.3 eV that Ozaki et al., 2016 give for Si 2p, which we take for the doublet's centre).", "known_errors": "Our lab check was on OH, water and small molecules on oxides, half of them on TiO₂. r²SCAN missed 14 measured shifts between two lines of one element in one sample by 0.30 eV on average, or 11% of their mean size (HSE06 by 0.31 eV and PBEsol by 0.29 eV), and by 1.1 at most, and had the right sign in 14 of the 14 of 0.2 eV or more. It missed 4 distances between lines of unlike elements by 0.34 eV on average, or 0.16% (HSE06 by 0.26 eV and PBEsol by 0.53 eV), and by 0.5 at most. That met our own marks. It had no case like this one, with such a species on this sort of substrate, so these values' errors may be larger. On the molecules by which we chose the PAW files, r²SCAN's shifts differed on average from those of all-electron PySCF, whose whole core relaxes, by 0.03 eV for O (2%; 8 molecules; 0.05 eV in the final-state part alone), 0.05 eV for C (1%; 10 molecules; 0.03 eV in the final-state part alone) and 0.18 eV for Si (7%; 6 molecules; 0.11 eV in the final-state part alone). In tests on a few insulators and semiconductors, a line moved by 0.03 eV on average and 0.16 at most with the holes twice as far apart, at the same coverage (21 holes, in PBEsol); by 0.03 eV on average and 0.10 at most with a thicker slab (9 holes, in PBEsol); by 0.01 eV on average and 0.08 at most with a finer k-mesh (15 holes, in PBEsol); by 0.03 eV on average and 0.13 at most with a cutoff of 600 eV and exact projectors (9 holes, in r²SCAN). Between our thin slabs of one compound, the distance of the substrate's own lines from each other varies by up to about 0.4 eV (0.7 in SrTiO₃). No shift of a surface species from a free molecule was checked against measurements, and such a one also has the error of the face's vacuum level. The lines are for this coverage, and include the field of the species in the other cells. In three PBEsol tests outside metals, a quarter of the coverage moved a line by 0.14 to 0.37 eV, or 14 to 27% of the species' change to the vacuum level. A line also depends on its structure: bonds 0.02 Å shorter moved one molecule's Hf 4f by 0.22 eV.", "substrate": {"about": "Its own lines are of a hole on one atom near the clean slab's middle, which is only 7 Å under its outermost atoms, moved by their initial-state shifts to the mean of that element's atoms there.", "binding_energy_eV": {"Si 2p3/2": {"r²SCAN": 107.84, "HSE06": 107.87, "PBEsol": 107.58}, "O 1s": {"r²SCAN": 537.27, "HSE06": 537.23, "PBEsol": 537.22}}, "electronic_permittivity_in_the_slab's_middle_in_r²SCAN": 2.2, "change_of_the_vacuum_level_from_the_clean_face's_in_r²SCAN_eV": -0.19}, "lines": [{"line": "O 1s", "atom": "O1", "which_is": "O in AcOH (which has no bond to the surface), bonded to C", "atoms_like_it_with_itself": 1, "bond_lengths_ang": {"C": [1.22]}, "hydrogen_bonds": ["accepted from O, 1.71 Å from the H"], "height_over_the_clean_face's_outermost_heavy_atom_ang": -1.9, "binding_energy_eV": {"r²SCAN": 537.14, "HSE06": 537.11, "PBEsol": 537.15}, "shifts": [{"from": "the substrate's own line", "eV": {"r²SCAN": -0.13, "HSE06": -0.12, "PBEsol": -0.07}, "initial-state_part_in_r²SCAN_eV": -0.14, "final-state_part_in_r²SCAN_eV": 0.01}, {"from": "free AcOH's O bonded to C", "eV": {"r²SCAN": -1.05, "HSE06": -1.09, "PBEsol": -1.11}, "initial-state_part_in_r²SCAN_eV": 0.13, "final-state_part_in_r²SCAN_eV": -1.18}], "in_r²SCAN": {"bader_charge_without_and_with_the_hole_e": [-1.23, -0.7], "species'_gain_of_bader_electrons_with_the_hole": 0.1, "correction_for_the_hole's_images_already_included_eV": 2.19}}, {"line": "C 1s", "atom": "C2", "which_is": "C in AcOH (which has no bond to the surface), bonded to 2 O and C", "atoms_like_it_with_itself": 1, "bond_lengths_ang": {"O": [1.22, 1.33], "C": [1.5]}, "height_over_the_clean_face's_outermost_heavy_atom_ang": -0.9, "doubt": "Its energy was slow to settle, probably as electrons drifted into a level that the hole pulls down. So every functional's value may include some or all of that transfer, and a measured line may be split, or lie higher. ", "binding_energy_eV": {"r²SCAN": 294.22, "HSE06": 294.47, "PBEsol": 294.06}, "shifts": [{"from": "free AcOH's C bonded to 2 O and C", "eV": {"r²SCAN": -1.04, "HSE06": -1.01, "PBEsol": -1.1}, "initial-state_part_in_r²SCAN_eV": 0.18, "final-state_part_in_r²SCAN_eV": -1.22}], "in_r²SCAN": {"bader_charge_without_and_with_the_hole_e": [1.62, 0.5], "species'_gain_of_bader_electrons_with_the_hole": 0.14, "correction_for_the_hole's_images_already_included_eV": 2.2}}, {"line": "O 1s", "atom": "O3", "which_is": "O in AcOH (which has no bond to the surface), bonded to H and C", "atoms_like_it_with_itself": 1, "bond_lengths_ang": {"H": [0.99], "C": [1.33]}, "hydrogen_bonds": ["donated to O, 1.71 Å from the H"], "height_over_the_clean_face's_outermost_heavy_atom_ang": -0.9, "binding_energy_eV": {"r²SCAN": 538.58, "HSE06": 538.58, "PBEsol": 538.53}, "shifts": [{"from": "the substrate's own line", "eV": {"r²SCAN": 1.31, "HSE06": 1.36, "PBEsol": 1.31}, "initial-state_part_in_r²SCAN_eV": 1.06, "final-state_part_in_r²SCAN_eV": 0.25}, {"from": "free AcOH's O bonded to H and C", "eV": {"r²SCAN": -1.56, "HSE06": -1.56, "PBEsol": -1.61}, "initial-state_part_in_r²SCAN_eV": -0.29, "final-state_part_in_r²SCAN_eV": -1.27}], "in_r²SCAN": {"bader_charge_without_and_with_the_hole_e": [-1.25, -0.77], "species'_gain_of_bader_electrons_with_the_hole": 0.11, "correction_for_the_hole's_images_already_included_eV": 2.19}}, {"line": "C 1s", "atom": "C4", "which_is": "C in AcOH (which has no bond to the surface), bonded to 3 H and C", "atoms_like_it_with_itself": 1, "bond_lengths_ang": {"H": [1.09, 1.09, 1.09], "C": [1.5]}, "height_over_the_clean_face's_outermost_heavy_atom_ang": 0.5, "binding_energy_eV": {"r²SCAN": 290.59, "HSE06": 290.63, "PBEsol": 290.52}, "shifts": [{"from": "free AcOH's C bonded to 3 H and C", "eV": {"r²SCAN": -0.99, "HSE06": -0.97, "PBEsol": -1.04}, "initial-state_part_in_r²SCAN_eV": -0.03, "final-state_part_in_r²SCAN_eV": -0.96}], "in_r²SCAN": {"bader_charge_without_and_with_the_hole_e": [0.03, -1.11], "species'_gain_of_bader_electrons_with_the_hole": 0.08, "correction_for_the_hole's_images_already_included_eV": 2.3}}], "agreement_of_the_functionals": {"shifts_whose_sign_they_agree_on": 5, "shifts_whose_sign_they_disagree_on": 0, "other_shifts_within_0.1_eV_of_zero_in_one_or_more": 1, "their_mean_span": "0.06 eV, or 6% of the shifts' mean size"}, "clean_face's_top_atoms'_binding_energies_in_r²SCAN_eV": ["C bonded to 3 H and Si, 0.0 Å deep: 289.00", "O bonded to H and Si, 3.3 Å deep: 537.76", "O bonded to 2 Si, 2.7 Å deep: 536.72", "C bonded to 3 H and Si, 0.8 Å deep: 288.84", "C bonded to 3 H and Si, 1.9 Å deep: 288.60"], "structure": {"about": "In Å, with z along the outward normal. The atoms with lines are numbered, and the rest of the species and the slab's nearest atoms follow.", "cell_ang": [[12.857, 0.0, 0.0], [-2.052, 12.692, 0.0], [0.0, 0.0, 23.0]], "atoms": ["O1 0.00 0.00 0.00", "C2 -0.31 0.61 1.01", "O3 -1.08 1.68 0.99", "C4 0.12 0.23 2.39", "H 0.79 1.01 2.78", "H 0.63 -0.73 2.38", "H -0.74 0.20 3.06", "H -1.29 1.90 0.04", "O -1.71 2.48 -1.51", "H 1.32 -0.54 -0.93", "H -2.02 3.39 -1.45", "H 2.42 2.71 2.35", "H 0.82 3.31 1.90", "H 2.99 0.49 1.64", "H -1.09 -2.17 0.90", "H -2.03 -1.95 2.38", "O 2.11 -0.81 -1.44", "H -1.53 4.36 1.61", "C 1.87 3.59 2.00", "H -3.00 -0.41 -0.55", "O -0.90 0.41 -2.91", "Si -1.72 1.79 -3.00", "H 3.02 0.98 -0.05", "H -3.78 -0.12 1.00", "C -1.91 -2.58 1.49", "H 0.81 -4.00 1.67", "H 3.60 -2.26 1.61", "C 3.64 0.80 0.82", "H 1.94 4.36 2.77"]}, "run_times": ["the ground state of a slab in VASP, in PBEsol and then r²SCAN and then HSE06, with its answer to a field (168 atoms): 1,478 s on 16 vCPUs (AMD EPYC).", "a core hole of a slab in VASP, in PBEsol and then r²SCAN and then HSE06, 4 runs (168 atoms): 775 to 2,252 s each on 16 vCPUs (AMD EPYC)."]}